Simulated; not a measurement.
{"formula": "Y10IrAl3", "space_group": "P6_3/mmc", "property": "surface energy and work function", "of": {"face": "(0 0 0 1)", "terminations": ["Y, with 3 Y at 0.57 Å beneath it as cut", "3 Y, with Y3IrAl3 at 1.83 Å beneath it as cut"]}, "method": {"name": "r²SCAN on a slab", "program": "dft", "known_error": "In our r²SCAN tests, work functions were 0.2 eV too low on average and up to 0.7 (37 faces of 16 crystals), and five elements' mean surface energies within 21% of measurement; compounds' are untested."}, "notes": ["The surface stress is rough: in our test on one face of a metal, it went from 0.8 to 1.9 N/m with the mesh and the thickness.", "The cut breaks 26.1 Y–Y (3.51 to 3.65 Å) and 11.2 Y–Al (3.06 to 3.37 Å) bonds per nm², for the two new faces together.", "The slab's two sides differ, so its energy and stress are their means, and any pair of numbers is in the order of the terminations.", "The slab is bare and stoichiometric. A learned potential (PET-OMat) chose its cut and starting positions, from which r²SCAN relaxed it, with its middle held. A reconstruction may have been missed, and no other thickness was tried.", "The values leave out spin–orbit coupling."], "structure": {"cell": {"a": 9.643, "c": 9.621}, "sites": [["Y", "2a", 0, 0, 0], ["Y", "6h", 0.541, 0.082, 0.25], ["Y", "12k", 0.2074, 0.4148, 0.0597], ["Ir", "2c", "1/3", "2/3", 0.25], ["Al", "6h", 0.8871, 0.7742, 0.25]], "relaxed_in": "r²SCAN", "starting_structure": "a calculated one from the Materials Cloud three-dimensional crystals database, as copied in the data set Massive Atomic Diversity", "slab": {"atoms": 56, "thickness_A": 19.2, "surface_cell": {"a": 9.64, "b": 9.64, "gamma": 120.0}}}, "values": {"mean_surface_energy_J_per_m2": 1.23, "work_function_eV": [3.11, 2.75], "mean_tensile_surface_stress_averaged_over_directions_N_per_m": 0.9, "outer_atoms_move_out_from_slab_middle_A": [{"Y": 0.05}, {"Y": -0.22}]}, "ground_state": {"method": "r²SCAN", "program": "dft", "energy_above_hull_meV_per_atom": 8, "magnetic_order": "none"}, "notes_on_the_results": {"notes": ["Another cut of this face gives 1.21 J/m²."]}, "run_times": {"this_property": ["The learned potential PET-OMat, first guess at the structure, which DFT may not use (28 atoms): 7 s on 4 vCPUs (Intel Xeon).", "The learned potential PET-OMat, screening and relaxations of candidate slabs, 3 runs (at most 112 atoms): from 76 s (1 face) to 7.2 min (13 faces) on 16 vCPUs, summing to 11 min.", "r²SCAN relaxation in a fixed cell, 7 runs (cell with vacuum): from 91 s (56 atoms, 16 k-points, 6 steps) to 5.4 min (112 atoms, 12 k-points, 8 steps) on 16 vCPUs (AMD EPYC), summing to 20 min.", "r²SCAN single point, 12 runs: from 24 s (28 atoms, 252 k-points) to 4.4 min (112 atoms, 24 k-points, cell with vacuum) on 16 vCPUs (AMD EPYC), summing to 25 min.", "Together these used 15 vCPU-hours.", "These runs were for 7 cuts of its faces together."]}}